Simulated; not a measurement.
{"formula": "CoIrO4", "space_group": "Cmmm", "property": "magnetic moments under pressure", "method": {"name": "r²SCAN+U (U = 2.3 eV on Co), from cells of slightly less and more volume with the shape and atoms relaxed, at 0 K", "program": "dft", "known_error": "In our tests of r²SCAN on three strongly magnetic metals, the net moment's fall with pressure was within 12% of the measured one in two of them, but three times too small in YFe₂, and in 29 crystals whose d ln m/d ln V was 1 or more, another meta-GGA found no magnetic order in half, and typically differed by a factor of two in the rest."}, "notes": ["The values leave out spin–orbit coupling.", "The remaining notes are on the crystal's structure and ground state.", "The magnetic orders were compared without spin–orbit coupling, which is strong on Ir, and can change which is lowest.", "r²SCAN+U can choose the wrong magnetic order, or give one to a crystal that really has none."], "caution": "The crystal's structure or ground state is in some doubt; see the notes after the results.", "values": {"log_moment_slope_with_log_volume": 0.53, "hydrostatic_bulk_modulus_GPa": 174}, "structure": {"cell": {"a": 6.246, "b": 6.443, "c": 3.107}, "sites": [["Co", "2a", 0, 0, 0], ["Ir", "2c", 0.5, 0, 0.5], ["O", "4h", 0.2042, 0, 0.5], ["O", "4i", 0, 0.3091, 0]], "relaxed_in": "r²SCAN+U (U = 2.3 eV on Co)", "starting_structure": "a calculated one, made by putting other elements into a structure from the Materials Project or the Crystallography Open Database and relaxing it with the learned potential PET-OMat"}, "ground_state": {"method": "r²SCAN+U", "program": "dft", "energy_above_hull_meV_per_atom": 15, "magnetic_order": "ferrimagnetic", "kind_of_order_is_decided_in_this_method": false}, "notes_on_the_results": {"notes": ["With 2% less and more volume (steps of 0.02 in ln V), and the shape and atoms relaxed, in the same magnetic order, the pressure changes by +3.65 and −3.32 GPa, which is a bulk modulus of 174 GPa. Each 1% of volume changes a by 0.33%, b by 0.50% and c by 0.16%.", "The integral of the spin density's size, which is 0.58 μB per atom, changes by −1.22% when squeezed and by +0.91% when stretched, so d ln m/d ln V is 0.53. The net moment changes by −0.042 and +0.030 μB per formula unit.", "The remaining notes are on the crystal's structure and ground state.", "The crystal lies 15 meV per atom above another structure of this formula, one from Alexandria in space group I4_1md.", "The magnetic order is undecided, since the states that were compared may fill their orbitals differently.", "The crystal comes out as a metal with its U, which suits insulators: a U favours moments, and an order of charges or orbitals that would open a gap can be missed."]}, "run_times": {"this_property": ["r²SCAN+U relaxation in a fixed cell, 6 runs (6 atoms, 1,440 k-points, spin-polarised): from 13 s (1 step) to 20 s (4 steps) on 16 vCPUs (AMD EPYC), summing to 1.7 min."]}}